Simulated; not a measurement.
{"formula": "Cr3Si", "space_group": "Pm-3n", "property": "relaxed structure and formation energy", "method": {"name": "r²SCAN", "program": "dft", "known_error": "On magnetic metals in our tests, it missed measured formation enthalpies by 0.08 eV per atom and volumes by 2% on average."}, "notes": ["A learned potential took the relaxation's first steps, and DFT finished it. No distortion of lower symmetry was looked for, except any that an order of spins or orbitals brings, so the crystal may be unstable against one.", "The hull is built from a list of measured and predicted phases of these elements, in the same method. Most of those were relaxed by a learned potential and then loosely by DFT, which in a few left the potential's cell as it was.", "In our tests the cohesive energies of 22 transition metals missed by 0.4 eV per atom on average, and a compound carries its elements' errors in proportion.", "The states at the Fermi level are averaged over about 0.1 eV.", "r²SCAN puts the magnetic metals Cr, Fe and Co too low in energy beside many of their compounds, so one that has been made can seem unstable, most of all where that element is among its competing phases. In our tests, the formation energies of CoSb, Co₂P, Zr₂Co, HfCo₂, FeGe, FeSi and Cr₃Si lay about 0.1 to 0.2 eV per atom above measured ones, but those of Pt's alloys with Cr or Fe (CrPt₃, FePt, FePt₃ and Fe₃Pt) lay about as far below.", "r²SCAN can give a metal moments that are too large, or that the real one lacks, and can choose the wrong order."], "caution": "Some of these results are doubtful; see the notes after them.", "structure": {"cell": {"a": 4.509}, "sites": [["Cr", "6c", 0.25, 0, 0.5], ["Si", "2a", 0, 0, 0]], "relaxed_in": "r²SCAN", "before_relaxation": {"source": "a measured one from the Crystallography Open Database", "space_group": "Pm-3n", "cell": {"a": 4.555}, "sites": [["Cr", "6c", 0.25, 0, 0.5], ["Si", "2a", 0, 0, 0]]}}, "values": {"formation_energy_eV_per_atom": -0.161, "energy_above_hull_meV_per_atom": 0, "cohesive_energy_eV_per_atom": 3.94, "band_gap_eV": 0.0, "states_at_fermi_level_per_eV_per_atom": 0.58, "unenhanced_sommerfeld_coefficient_mJ_per_K2_per_mol_of_atoms": 1.36, "density_g_per_cm3": 6.67, "volume_Å3_per_atom": 11.46, "magnetic_order": "antiferromagnetic", "kind_of_order_is_decided_in_this_method": true, "net_moment_μB_per_formula_unit": 0.0, "dimensions_of_bonding": 3, "is_polar": false, "nearest_neighbours_Å": {"Cr–Cr": 2.25, "Cr–Si": 2.52}, "neighbours": {"Cr": "10 Cr (2 at 2.25 and 8 at 2.76 Å) and 4 Si at 2.52 Å", "Si": "12 Cr at 2.52 Å [icosahedron]"}, "shortest_distances_of_other_pairs_Å": {"Si–Si": 3.9}, "lowest_mixture_of_other_formulas": [{"formula": "Cr5Si3", "space_group": "P6_3/mcm", "share_of_atoms": 0.667, "formation_energy_eV_per_atom": -0.216, "structure_is_by_analogy": true}, {"formula": "Cr", "share_of_atoms": 0.333}], "energy_above_that_mixture_meV_per_atom": -17}, "measured": ["Measured at an unlisted temperature: a = 4.555 Å (Arkiv foer Kemi, Mineralogi och Geologi, A 11, 1, 1933; COD 1010032). Cells that old were often given in kX units, and so may be 0.2% too short. The relaxed volume is 3.0% smaller.", "The measured isotropic Young's modulus is 342 GPa, from the elastic constants, on a single crystal (Bei, thesis, 2003).", "The measured hardness is 11.9 GPa, a Vickers hardness, under 4.9 N, by indentation, on a single crystal (Bei, thesis, 2003).", "The measured melting point is 2043 K (quoted by Misra et al., Scripta Materialia, 1999).", "The measured elastic constants are C₁₁ = 415.5 GPa, C₁₂ = 98.7 GPa and C₄₄ = 128.7 GPa, from ultrasonic wave speeds, on a single crystal (Bei, thesis, 2003).", "Measured: band gap 0 eV (A15, metallic, no gap).", "Measured: density 6.52 g/cm³ (A15, pycnometric).", "Measured: density 6.4 g/cm³ (cubic, 298 K).", "Measured: density 6.43 g/cm³ (A15).", "Measured: formation enthalpy -33.7 kcal/mol (298 K).", "Measured: formation enthalpy -0.325 eV/atom (298 K).", "Measured: formation enthalpy -30 kcal/mol (298 K).", "Measured: volume 11.81 Å³/atom (diffraction)."], "notes_on_the_results": {"notes": ["The formation energy is relative to antiferromagnetic bcc Cr and diamond Si.", "The Cr₅Si₃ in the mixture lies 29 meV per atom below a measured form, which is in space group I4/mcm (COD 1527284).", "Learned potentials relaxed some other structures of this formula and put them higher, and DFT didn't calculate them, so one may still be lower. The nearest is in space group Fm-3m, and is estimated to lie about 40 meV per atom higher.", "The relaxed crystal is itself among the listed phases, one from the Materials Project, and the Materials Project or the COD lists a sample in its space group.", "In its magnetic order, a distortion strains the crystal by up to 0.4%, which is averaged out in the structure that is given."]}, "run_times": {"relaxation_and_ground_state": ["r²SCAN single point, 17 runs: from 2 s (8 atoms, 500 k-points, light settings) to 3.4 min (16 atoms, 250 k-points, spin-polarised, light settings) on 4 vCPUs, summing to 14 min.", "r²SCAN single point, 5 runs (16 atoms, spin-polarised, light settings): from 26 s to 97 s (both of those: 6×6×6 k-mesh) on 16 vCPUs, summing to 4.5 min.", "r²SCAN relaxation (8 atoms, 500 k-points, 4 steps): 7 s on 4 vCPUs (AMD EPYC).", "r²SCAN relaxation, 3 runs (8 atoms, 500 k-points, spin-polarised): from 94 s (10 steps) to 98 s (8 steps) on 16 vCPUs, summing to 4.8 min.", "r²SCAN single point with band energies (8 atoms, 1,024 k-points, bands at 301 k-points, spin-polarised): 51 s on 16 vCPUs (AMD EPYC).", "Together these used 3.6 vCPU-hours."]}}